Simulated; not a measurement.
{"material": "amorphous B₀.₉Nb₀.₁O₁.₆ on GaN", "family": "amorphous insulators on GaN and silicon carbide", "design": {"channel": "GaN", "host": "B", "guest": "Nb", "share": 0.1, "nitrogen": 0}, "what": "one cell of amorphous B₀.₉Nb₀.₁O₁.₆", "formula": "Nb5B45O80", "method": "Quenched from the melt with the learned potential PET-MAD, which also gave the vibrations, and relaxed with its cell in r²SCAN (our DFT code). The gap with vibrations is from one snapshot, so its difference from the gap at rest is noisy. A gap is at Γ. It passes over one filled level for every 20 anions, and up to as many empty ones that are spread over fewer than ten atoms. The optical permittivity is from r²SCAN in VASP.", "check_against_measurements": {"summary": "Barriers for holes were compared with 18 photoemission values from three groups, mostly of simple oxides on GaN. A change of insulator within one group's values was 0.63 eV off, against 1.03 eV for predicting no change, but among the metal oxides alone it was hardly better than predicting no change. Barriers for electrons failed the same check (1.6 eV off, no better than no change), and oxynitrides, the interface's own dipole and the other properties are unchecked.", "properties": {"barrier for holes": {"bar": "missed, with an error in a change of 0.63 eV, where 0.5 was allowed and predicting no change gives 1.03", "least_change_taken_as_resolved": "0.65 eV"}}, "failed": {"barrier for electrons": "an error in a change of 1.63 eV, against a bar of 0.50 and 1.60 for predicting no change"}}, "known_limit": "Against 12 measured cases on GaN and SiC, ten of this method's conduction edges were within about 0.8 eV, as often high as low. MgO's was about 3 eV too low, and that of an oxide of Al and Ti 1.5 eV too high. So a change in the barrier for electrons between insulators was no better than predicting none.", "caveats": ["By our own rule, a cell is partly crystallised if its cations' strongest Bragg peak is over half a perfect crystal's. Glassy ones have 0.15 to 0.4 of it, and some lie between.", "The hybrid's gaps of these glasses can miss those of real films by about 2 eV either way. Silica's is 9.9 eV against a measured 8.9 (Afanas'ev and Stesmans, 2000), and MgO's barriers on GaN are 2.3 eV for holes and 0.1 for electrons, against a measured 1.2 and 2.8 (Supardan and colleagues, 2019)."], "quench_ps": 13.8, "partly_crystallised": false, "density_g_cm3": 1.888, "optical_permittivity_zz": 2.247, "gap_ev": {"r2scan": 4.337, "hse06": 5.504, "dielectric_dependent_pbe0": 8.221, "dielectric_dependent_pbe0_with_vibrations": 7.592}, "cations": {"B": {"anions_around": 3.0, "median_bond_angstrom": 1.366}, "Nb": {"anions_around": 5.6, "median_bond_angstrom": 1.921}}, "largest_force_left_ev_angstrom": 0.191, "structure_from_learned_potential": {"lattice_angstrom": [[12.403, 0.0, 0.0], [0.0, 12.403, 0.0], [0.0, 0.0, 12.403]], "sites_fractional": [["O", 0.3779, 0.921, 0.6807], ["B", 0.9474, 0.928, 0.1502], ["B", 0.2983, 0.8664, 0.6276], ["O", 0.8741, 0.2795, 0.8118], ["O", 0.8469, 0.3045, 0.0668], ["O", 0.5481, 0.4189, 0.6407], ["O", 0.3353, 0.4651, 0.1831], ["O", 0.5483, 0.4915, 0.0568], ["B", 0.5759, 0.7198, 0.434], ["O", 0.74, 0.5312, 0.0406], ["B", 0.7811, 0.6663, 0.7122], ["O", 0.3682, 0.5603, 0.0205], ["O", 0.5474, 0.3528, 0.4595], ["B", 0.0367, 0.0566, 0.5739], ["O", 0.024, 0.0245, 0.6766], ["O", 0.7103, 0.0217, 0.5133], ["O", 0.1376, 0.9084, 0.7742], ["O", 0.1307, 0.4433, 0.2851], ["B", 0.443, 0.2395, 0.0432], ["O", 0.7299, 0.4049, 0.8347], ["O", 0.7955, 0.7658, 0.753], ["O", 0.4479, 0.9263, 0.0804], ["Nb", 0.7271, 0.6033, 0.4753], ["O", 0.703, 0.2225, 0.872], ["O", 0.1026, 0.8013, 0.4822], ["B", 0.7873, 0.4814, 0.7805], ["O", 0.9831, 0.5909, 0.2493], ["O", 0.6496, 0.0053, 0.1374], ["B", 0.4028, 0.0265, 0.6973], ["B", 0.1377, 0.9017, 0.5098], ["B", 0.0212, 0.7725, 0.415], ["B", 0.4393, 0.3973, 0.6848], ["O", 0.4089, 0.6908, 0.7884], ["O", 0.6045, 0.9212, 0.9691], ["B", 0.4339, 0.3022, 0.8562], ["O", 0.4101, 0.0918, 0.2955], ["B", 0.9041, 0.7737, 0.0466], ["B", 0.2706, 0.467, 0.6101], ["O", 0.3627, 0.3026, 0.0897], ["B", 0.6622, 0.996, 0.0274], ["O", 0.674, 0.369, 0.1184], ["O", 0.3384, 0.1102, 0.6697], ["B", 0.3915, 0.371, 0.1708], ["B", 0.5996, 0.0097, 0.7345], ["B", 0.7185, 0.9533, 0.5999], ["O", 0.4548, 0.3926, 0.8016], ["O", 0.3647, 0.224, 0.8176], ["Nb", 0.1937, 0.3718, 0.4], ["O", 0.7788, 0.1235, 0.3666], ["B", 0.0624, 0.2378, 0.4963], ["O", 0.8715, 0.8566, 0.1124], ["O", 0.3947, 0.294, 0.642], ["O", 0.0041, 0.7779, 0.0003], ["B", 0.7614, 0.3068, 0.1381], ["O", 0.2456, 0.7645, 0.8441], ["B", 0.5027, 0.8838, 0.9928], ["Nb", 0.4806, 0.2596, 0.3681], ["B", 0.0695, 0.8663, 0.0201], ["B", 0.8548, 0.8494, 0.7102], ["B", 0.2987, 0.5213, 0.0955], ["O", 0.9832, 0.6695, 0.4224], ["B", 0.9538, 0.2829, 0.0727], ["O", 0.1585, 0.882, 0.9612], ["O", 0.0093, 0.1622, 0.5516], ["O", 0.187, 0.54, 0.0888], ["O", 0.6245, 0.9364, 0.6558], ["O", 0.4182, 0.9595, 0.44], ["O", 0.9571, 0.8583, 0.7488], ["O", 0.5719, 0.6092, 0.4399], ["B", 0.9309, 0.6133, 0.3432], ["B", 0.3657, 0.2125, 0.7075], ["O", 0.3688, 0.4841, 0.6466], ["O", 0.242, 0.4751, 0.5012], ["O", 0.7512, 0.5841, 0.7784], ["O", 0.4532, 0.814, 0.9264], ["B", 0.7045, 0.1134, 0.8783], ["O", 0.235, 0.918, 0.5547], ["O", 0.3198, 0.3052, 0.3712], ["O", 0.7247, 0.0707, 0.9784], ["O", 0.5248, 0.913, 0.2908], ["O", 0.6814, 0.7541, 0.4446], ["O", 0.1022, 0.2399, 0.3957], ["O", 0.7694, 0.2441, 0.2274], ["O", 0.9221, 0.9884, 0.2388], ["O", 0.817, 0.9158, 0.6316], ["B", 0.8377, 0.5819, 0.0427], ["O", 0.4713, 0.3442, 0.2407], ["B", 0.6561, 0.4659, 0.0675], ["O", 0.8861, 0.4549, 0.7345], ["B", 0.7819, 0.0352, 0.4314], ["B", 0.7151, 0.1829, 0.3009], ["O", 0.0738, 0.9913, 0.4931], ["O", 0.9988, 0.1966, 0.0187], ["B", 0.4787, 0.8846, 0.386], ["O", 0.604, 0.1781, 0.3072], ["O", 0.8601, 0.9591, 0.4188], ["O", 0.9818, 0.8391, 0.3366], ["O", 0.1867, 0.4359, 0.6799], ["O", 0.4988, 0.0472, 0.7517], ["Nb", 0.5047, 0.0243, 0.1823], ["B", 0.4179, 0.0632, 0.4045], ["B", 0.9222, 0.9326, 0.3333], ["O", 0.6898, 0.462, 0.5207], ["B", 0.4804, 0.5604, 0.0036], ["O", 0.4772, 0.1478, 0.0934], ["B", 0.3139, 0.7381, 0.7608], ["B", 0.1779, 0.8487, 0.858], ["B", 0.7686, 0.3017, 0.8404], ["O", 0.034, 0.3329, 0.7284], ["O", 0.8281, 0.5768, 0.3612], ["O", 0.0464, 0.9357, 0.1034], ["B", 0.0373, 0.9327, 0.7361], ["B", 0.5918, 0.4132, 0.5451], ["O", 0.5194, 0.6354, 0.9349], ["O", 0.9589, 0.0343, 0.9031], ["B", 0.9747, 0.1147, 0.9578], ["O", 0.7947, 0.6476, 0.6031], ["Nb", 0.0544, 0.4958, 0.1516], ["O", 0.8345, 0.6908, 0.0327], ["O", 0.4878, 0.7836, 0.4281], ["O", 0.9368, 0.5307, 0.055], ["B", 0.1037, 0.3722, 0.6547], ["B", 0.9315, 0.3561, 0.7572], ["O", 0.2853, 0.7605, 0.6562], ["O", 0.4378, 0.1481, 0.4695], ["O", 0.6851, 0.0504, 0.7916], ["B", 0.4599, 0.7129, 0.8831], ["O", 0.0251, 0.3483, 0.1242], ["O", 0.4865, 0.2751, 0.9507], ["O", 0.0917, 0.3376, 0.5465]]}, "structure_after_r2scan": {"lattice_angstrom": [[11.919, 0.236, -0.688], [0.236, 12.605, -0.204], [-0.688, -0.204, 13.109]], "sites_fractional": [["O", 0.3887, 0.9297, 0.7238], ["B", 0.9203, 0.8874, 0.1536], ["B", 0.3143, 0.8615, 0.6727], ["O", 0.8756, 0.3308, 0.7889], ["O", 0.8474, 0.3159, 0.0833], ["O", 0.5292, 0.3858, 0.5893], ["O", 0.3155, 0.4161, 0.1778], ["O", 0.5288, 0.4934, 0.1182], ["B", 0.5801, 0.6902, 0.351], ["O", 0.7178, 0.54, 0.1024], ["B", 0.7203, 0.6859, 0.6969], ["O", 0.3466, 0.5799, 0.0979], ["O", 0.5879, 0.2957, 0.4392], ["B", 0.0402, 0.0599, 0.5872], ["O", 0.9721, 0.0186, 0.6505], ["O", 0.7184, 0.0428, 0.4865], ["O", 0.1019, 0.9215, 0.7639], ["O", 0.1446, 0.3983, 0.3336], ["B", 0.4644, 0.2369, 0.0099], ["O", 0.7193, 0.4399, 0.8327], ["O", 0.7507, 0.7822, 0.7359], ["O", 0.4967, 0.9343, 0.0413], ["Nb", 0.7114, 0.5891, 0.4664], ["O", 0.7378, 0.2599, 0.8785], ["O", 0.0886, 0.8117, 0.5358], ["B", 0.7506, 0.5181, 0.7732], ["O", 0.018, 0.5718, 0.3379], ["O", 0.6953, 0.0176, 0.1046], ["B", 0.4042, 0.0346, 0.71], ["B", 0.1544, 0.8984, 0.548], ["B", 0.0171, 0.7734, 0.4578], ["B", 0.4504, 0.3657, 0.661], ["O", 0.3692, 0.6878, 0.8744], ["O", 0.6487, 0.9373, 0.9395], ["B", 0.4538, 0.2779, 0.8216], ["O", 0.4263, 0.0781, 0.244], ["B", 0.8907, 0.7351, 0.0422], ["B", 0.2819, 0.4705, 0.6265], ["O", 0.3918, 0.3114, 0.0489], ["B", 0.6975, 0.0184, 0.9992], ["O", 0.6714, 0.364, 0.1432], ["O", 0.325, 0.1024, 0.6617], ["B", 0.3945, 0.3426, 0.1492], ["B", 0.6075, 0.0662, 0.7207], ["B", 0.7044, 0.9903, 0.574], ["O", 0.5107, 0.3271, 0.755], ["O", 0.3489, 0.2382, 0.7874], ["Nb", 0.2365, 0.3395, 0.4414], ["O", 0.814, 0.1144, 0.3578], ["B", 0.0968, 0.2303, 0.5302], ["O", 0.8787, 0.7874, 0.1348], ["O", 0.3664, 0.2791, 0.613], ["O", 0.9518, 0.7787, 0.9729], ["B", 0.7689, 0.3037, 0.1501], ["O", 0.2245, 0.8153, 0.88], ["B", 0.5568, 0.8865, 0.9672], ["Nb", 0.4977, 0.218, 0.3427], ["B", 0.9993, 0.8758, 0.9955], ["B", 0.8089, 0.8605, 0.6973], ["B", 0.2823, 0.5145, 0.1459], ["O", 0.9622, 0.6831, 0.473], ["B", 0.9605, 0.2984, 0.0864], ["O", 0.0744, 0.9135, 0.9388], ["O", 0.0313, 0.1688, 0.5777], ["O", 0.1739, 0.5487, 0.167], ["O", 0.6155, 0.0238, 0.6251], ["O", 0.4207, 0.9222, 0.3473], ["O", 0.9086, 0.8854, 0.7523], ["O", 0.5668, 0.5862, 0.3768], ["B", 0.9421, 0.6001, 0.4049], ["B", 0.3444, 0.209, 0.6845], ["O", 0.3803, 0.4591, 0.6834], ["O", 0.2749, 0.4628, 0.5199], ["O", 0.6909, 0.611, 0.7618], ["O", 0.5255, 0.7942, 0.9204], ["B", 0.7281, 0.1531, 0.8699], ["O", 0.2665, 0.8849, 0.5768], ["O", 0.361, 0.2914, 0.3831], ["O", 0.7449, 0.1019, 0.9613], ["O", 0.5679, 0.9122, 0.2418], ["O", 0.6852, 0.7227, 0.3909], ["O", 0.1617, 0.2057, 0.454], ["O", 0.7923, 0.2305, 0.224], ["O", 0.91, 0.9395, 0.2442], ["O", 0.7733, 0.9078, 0.6071], ["B", 0.8253, 0.5675, 0.0938], ["O", 0.4675, 0.2978, 0.2239], ["B", 0.642, 0.467, 0.1195], ["O", 0.8473, 0.504, 0.7232], ["B", 0.7982, 0.0324, 0.4201], ["B", 0.7441, 0.163, 0.2839], ["O", 0.1114, 0.0, 0.5339], ["O", 0.0056, 0.2326, 0.0136], ["B", 0.4971, 0.8613, 0.297], ["O", 0.6302, 0.1416, 0.2715], ["O", 0.8669, 0.9438, 0.4177], ["O", 0.0006, 0.8203, 0.364], ["O", 0.1799, 0.4786, 0.6702], ["O", 0.5045, 0.0745, 0.7556], ["Nb", 0.5479, 0.0309, 0.1488], ["B", 0.4277, 0.0292, 0.3385], ["B", 0.925, 0.9019, 0.3406], ["O", 0.6732, 0.453, 0.5049], ["B", 0.4578, 0.5733, 0.0772], ["O", 0.5017, 0.1494, 0.0646], ["B", 0.2968, 0.7592, 0.8228], ["B", 0.1322, 0.881, 0.8592], ["B", 0.7752, 0.3426, 0.8321], ["O", 0.0085, 0.3988, 0.6937], ["O", 0.8466, 0.5443, 0.4089], ["O", 0.9724, 0.9351, 0.0802], ["B", 0.9923, 0.9454, 0.7242], ["B", 0.5931, 0.3787, 0.5141], ["O", 0.4987, 0.6468, 0.0195], ["O", 0.9538, 0.1068, 0.864], ["B", 0.9755, 0.1676, 0.9369], ["O", 0.7209, 0.6614, 0.5939], ["Nb", 0.059, 0.4827, 0.2265], ["O", 0.842, 0.6404, 0.0219], ["O", 0.4968, 0.7531, 0.3038], ["O", 0.9191, 0.5298, 0.1528], ["B", 0.0985, 0.4089, 0.6441], ["B", 0.9111, 0.4119, 0.7354], ["O", 0.2934, 0.7705, 0.7193], ["O", 0.4534, 0.0987, 0.4183], ["O", 0.7008, 0.1027, 0.7776], ["B", 0.462, 0.7101, 0.9394], ["O", 0.0352, 0.3489, 0.1543], ["O", 0.5013, 0.2542, 0.9183], ["O", 0.1116, 0.3387, 0.5597]]}, "run_times": ["r²SCAN and HSE06 on the channel's crystal in our DFT code (4 atoms): 11 s on 16 vCPUs (Intel Xeon).", "melt, quench and vibrations of the glass with PET-MAD, 6 runs (130 atoms): 2,353 to 3,696 s each on 4 vCPUs (AMD EPYC).", "r²SCAN relaxation of the glass in our DFT code, 6 runs (130 atoms): 389 to 1,082 s each on 16 vCPUs (AMD EPYC, Intel Xeon).", "levels of the glass in our DFT code, once with HSE06 and twice with dielectric-dependent PBE0, 6 runs (130 atoms): 243 to 851 s each on 16 vCPUs (AMD EPYC, Intel Xeon).", "melt and quench of the insulator on the channel with PET-MAD, 10 runs (307 atoms): 897 to 2,189 s each on 16 vCPUs (AMD EPYC, Intel Xeon).", "r²SCAN relaxation of the stack in our DFT code, 10 runs (397 atoms): 556 to 1,227 s each on 16 vCPUs (AMD EPYC, Intel Xeon)."]}